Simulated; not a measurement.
{"formula": "Zr3IrAu2Al3", "space_group": "P-62m", "property": "Bader charges", "method": {"name": "r²SCAN, with Bader's analysis of the density", "program": "our DFT code", "known_error": "In our tests on over 100 crystals, our DFT code's and VASP's mean charges of an element differed by 0.01 e in the median, and by about 0.3 e at most, in perchlorates, where our DFT code's match a calculation with all the electrons."}, "notes": ["A Bader charge is not an oxidation state: in a salt it's usually smaller, and in an alloy it also counts how the atoms share the space.", "Our own script averages the atoms' charges, and gives any maximum of the density on a bond between two like atoms of a non-metal or metalloid to those atoms.", "Electrons between the atoms, as in an electride, count as an atom's unless the density has a maximum there.", "The values leave out spin–orbit coupling."], "structure": {"cell": {"a": 6.762, "c": 4.124}, "sites": [["Zr", "3f", 0.4072, 0, 0], ["Ir", "1a", 0, 0, 0], ["Au", "2d", "1/3", "2/3", 0.5], ["Al", "3g", 0.7601, 0, 0.5]], "relaxed_in": "r²SCAN", "starting_structure": "a calculated one from the Open Quantum Materials Database"}, "values": {"mean_charges_e": {"Zr": 1.69, "Ir": -4.16, "Au": -2.89, "Al": 1.63}, "mean_basin_volumes_Å3": {"Zr": 14.3, "Ir": 34.6, "Au": 30.6, "Al": 8.2}}, "ground_state": {"method": "r²SCAN", "program": "our DFT code", "energy_above_hull_meV_per_atom": 0, "magnetic_order": "none"}, "run_times": {"this_property": ["Our DFT code, r²SCAN single point with Bader charges (9 atoms, 768 k-points): 25 s on 4 vCPUs (AMD EPYC)."]}}